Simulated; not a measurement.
{"formula": "ScAu2", "space_group": "I4/mmm", "property": "electric field gradients and quadrupole couplings", "method": {"name": "r²SCAN", "program": "dft", "known_error": "These runs use's own PAW data, which differ from the ground state's."}, "notes": ["The gradients are for atoms at rest. Vzz is the tensor's principal value of largest size. A coupling is the size of eQVzz/h, for the isotope's tabulated quadrupole moment Q (Stone, IAEA, INDC(NDS)-0833, 2021).", "Spin–orbit coupling is left out, which can move the gradients at and beside Au. In our tests it moved some heavy elements' by next to nothing, and Bi's in Bi₂Se₃ by over half."], "caution": "Some of these results are doubtful; see the notes after them.", "values": {"sites": {"Sc": {"Vzz_1e21_V_per_m2": -0.13, "asymmetry": 0.0, "isotope": "45Sc", "quadrupole_coupling_size_MHz": 0.668, "highest_NQR_line_MHz": 0.143}, "Au": {"Vzz_1e21_V_per_m2": -16.4, "asymmetry": 0.0, "Vzz_axis": "along c (along its bonds to Au and Sc)", "isotope": "197Au", "quadrupole_coupling_size_MHz": 217, "highest_NQR_line_MHz": 109}}}, "structure": {"cell": {"a": 3.542, "c": 8.757}, "sites": [["Sc", "2a", 0, 0, 0], ["Au", "4e", 0, 0, 0.3368]], "relaxed_in": "r²SCAN", "starting_structure": "a calculated one from the Materials Project"}, "ground_state": {"method": "r²SCAN", "program": "dft", "energy_above_hull_meV_per_atom": 0, "magnetic_order": "none"}, "notes_on_the_results": {"notes": ["By Löwdin's projections in the DFT code, Au's d orbitals hold 9.64 electrons, and dxy + dx²−y² − (dxz + dyz)/2 − dz² is +0.02, with z along the axis of Vzz. These counts move charge from anions to cations, so they compare only between sites with like neighbours, and to about 0.03 electron. A positive imbalance makes Vzz more positive, but uneven p orbitals, which aren't counted, often outweigh it.", "The gradient at Au is less sure than the known error says. Those of linear gold(I) were 11 to 38% too small, and those of square-planar gold(III) up to 1.9 mm/s off, most of all where the measured one is near zero.", "At Sc, a coarser mesh of k-points may change the gradient by up to a quarter, or by 0.04 × 10²¹ V/m² where it is small."]}, "run_times": {"this_property": ["r²SCAN single point with electric field gradients (3 atoms, 18,432 k-points): 37 s on 4 vCPUs (Intel Xeon).", "r²SCAN single point with electric field gradients on a coarser k-mesh as a check (3 atoms, 7,776 k-points): 45 s on 4 vCPUs (Intel Xeon).", "r²SCAN single point (3 atoms, 4,000 k-points): 8 s on 4 vCPUs (AMD EPYC).", "Together these used 6.0 vCPU-minutes."]}}